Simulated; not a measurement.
{"formula": "ZnS", "space_group": "P3m1", "property": "Bader charges", "method": {"name": "r²SCAN, with Bader's analysis of the density", "program": "our DFT code", "known_error": "In our tests on over 100 crystals, our DFT code's and VASP's mean charges of an element differed by 0.01 e in the median, and by about 0.3 e at most, in perchlorates, where our DFT code's match a calculation with all the electrons."}, "notes": ["A Bader charge is not an oxidation state: in a salt it's usually smaller, and in an alloy it also counts how the atoms share the space.", "Our own script averages the atoms' charges, and gives any maximum of the density on a bond between two like atoms of a non-metal or metalloid to those atoms.", "The remaining notes are on the crystal's structure and ground state.", "The gap in r²SCAN is typically 20 to 30% too narrow, by our tests."], "values": {"mean_charges_e": {"Zn": 0.97, "S": -0.97}, "mean_basin_volumes_Å3": {"Zn": 13.1, "S": 26.0}}, "structure": {"cell": {"a": 3.81, "c": 62.266}, "sites": [["Zn", "1a", 0, 0, 0], ["Zn", "1a", 0, 0, 0.1001], ["Zn", "1a", 0, 0, 0.2002], ["Zn", "1a", 0, 0, 0.3501], ["Zn", "1a", 0, 0, 0.5001], ["Zn", "1a", 0, 0, 0.6501], ["Zn", "1a", 0, 0, 0.8], ["Zn", "1b", "1/3", "2/3", 0.1501], ["Zn", "1b", "1/3", "2/3", 0.3001], ["Zn", "1b", "1/3", "2/3", 0.45], ["Zn", "1b", "1/3", "2/3", 0.5501], ["Zn", "1b", "1/3", "2/3", 0.7], ["Zn", "1b", "1/3", "2/3", 0.8499], ["Zn", "1b", "1/3", "2/3", 0.95], ["Zn", "1c", "2/3", "1/3", 0.0501], ["Zn", "1c", "2/3", "1/3", 0.2501], ["Zn", "1c", "2/3", "1/3", 0.4001], ["Zn", "1c", "2/3", "1/3", 0.6001], ["Zn", "1c", "2/3", "1/3", 0.75], ["Zn", "1c", "2/3", "1/3", 0.9], ["S", "1a", 0, 0, 0.0626], ["S", "1a", 0, 0, 0.1627], ["S", "1a", 0, 0, 0.3126], ["S", "1a", 0, 0, 0.4625], ["S", "1a", 0, 0, 0.6126], ["S", "1a", 0, 0, 0.7625], ["S", "1a", 0, 0, 0.9625], ["S", "1b", "1/3", "2/3", 0.1126], ["S", "1b", "1/3", "2/3", 0.2626], ["S", "1b", "1/3", "2/3", 0.4125], ["S", "1b", "1/3", "2/3", 0.5126], ["S", "1b", "1/3", "2/3", 0.6626], ["S", "1b", "1/3", "2/3", 0.8125], ["S", "1b", "1/3", "2/3", 0.9126], ["S", "1c", "2/3", "1/3", 0.0125], ["S", "1c", "2/3", "1/3", 0.2127], ["S", "1c", "2/3", "1/3", 0.3626], ["S", "1c", "2/3", "1/3", 0.5626], ["S", "1c", "2/3", "1/3", 0.7125], ["S", "1c", "2/3", "1/3", 0.8625]], "relaxed_in": "r²SCAN", "starting_structure": "a calculated one from the Materials Project"}, "ground_state": {"method": "r²SCAN", "program": "our DFT code", "energy_above_hull_meV_per_atom": 0, "magnetic_order": "none"}, "run_times": {"this_property": ["Our DFT code, r²SCAN single point with Bader charges (40 atoms, 100 k-points): 38 s on 16 vCPUs (AMD EPYC)."]}}